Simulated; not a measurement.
{"series": "recombinative desorption, as a guest atom changes (reaction: H* + H* → H₂(g); crystal: Ge; face: (001)-2×1; cover of the other sites: none; at neighbouring atoms of two dimers in one row (Ge–H and Ge–H))", "what_changes": "a guest atom", "about": "These values are gathered from the members' own records, and the series may have further members that aren't given here. A pair of members is compared in the methods that have both. The methods disagree on it if two put it in opposite orders, each by more than any stated margin, and it's otherwise too close to tell if one is within that margin. Signs are counted likewise. A percentage is null where the mean size is within the margin. Agreement between methods doesn't show that they're right.", "quantities": [{"quantity": "the barrier from the lowest earlier minimum on the surface to the saddle, in eV", "methods_and_checks": ["Plane-wave PAW DFT on slabs in the DFT code, with no zero-point terms. A learned potential proposed the structures, r²SCAN+rVV10 converged them, and any other method is a single point on those. This sort of step missed our check against measurements. Against 6 measured barriers to the desorption of H₂ from Si, Ge and diamond, and of HCl and HBr from Ge, with zero-point terms added and the lowest of our mechanisms for each, r²SCAN+rVV10 was off by 0.33 eV on average (15% of their mean size), and too high in 4. On the same structures the error was 0.34 eV (15%) in HSE06-D3(BJ), 0.43 eV (19%) in rev-vdW-DF2, 0.49 eV (21%) in RPBE. Of 8 differences over 0.3 eV between those cases, r²SCAN+rVV10 had the right sign in 8, and was off by 0.63 eV (39%) on average. Most of the references rest on desorption peaks with an assumed prefactor, and are uncertain by about 15%. The largest misses, on diamond, are each for one mechanism. RPBE has no dispersion term, so can put a state that dispersion binds, as it does a large adsorbed molecule, far too high. The methods' agreement is therefore also counted without it."], "members": [{"member": "none", "r²SCAN+rVV10": 1.53, "HSE06-D3(BJ)": 1.61, "rev-vdW-DF2": 1.26, "RPBE": 1.3}, {"member": "with one As atom as the first atom's partner in its dimer", "r²SCAN+rVV10": 1.63, "HSE06-D3(BJ)": 1.7, "rev-vdW-DF2": 1.32, "RPBE": 1.38}, {"member": "with one B atom as the first atom's partner in its dimer", "r²SCAN+rVV10": 1.59, "HSE06-D3(BJ)": 1.69, "rev-vdW-DF2": 1.3, "RPBE": 1.36}, {"member": "with one C atom as the first atom's partner in its dimer", "note": "Its own record lists a doubt.", "r²SCAN+rVV10": 1.64, "HSE06-D3(BJ)": 1.75, "rev-vdW-DF2": 1.38, "RPBE": 1.44}, {"member": "with one Ga atom as the first atom's partner in its dimer", "note": "Its own record lists a doubt.", "r²SCAN+rVV10": 1.61, "HSE06-D3(BJ)": 1.69, "rev-vdW-DF2": 1.29, "RPBE": 1.35}, {"member": "with one P atom as the first atom's partner in its dimer", "r²SCAN+rVV10": 1.63, "HSE06-D3(BJ)": 1.71, "rev-vdW-DF2": 1.33, "RPBE": 1.39}, {"member": "with one Sb atom as the first atom's partner in its dimer", "r²SCAN+rVV10": 1.64, "HSE06-D3(BJ)": 1.7, "rev-vdW-DF2": 1.33, "RPBE": 1.39}, {"member": "with one Sn atom as the first atom's partner in its dimer", "r²SCAN+rVV10": 1.57, "HSE06-D3(BJ)": 1.65, "rev-vdW-DF2": 1.29, "RPBE": 1.34}], "agreement": {"margin": 0.03, "all methods but RPBE": {"on_each_member's_sign": {"agree": 8, "disagree": 0}, "on_each_pair's_order": {"agree": 9, "disagree": 0, "too_close_to_tell": 19}}, "all methods": {"on_each_member's_sign": {"agree": 8, "disagree": 0}, "on_each_pair's_order": {"agree": 9, "disagree": 0, "too_close_to_tell": 19}}, "HSE06-D3(BJ) against r²SCAN+rVV10": {"on_each_member's_sign": {"agree": 8, "disagree": 0}, "on_each_pair's_order": {"agree": 13, "disagree": 0, "too_close_to_tell": 15}, "mean_difference": 0.0825, "mean_absolute_difference_as_percent_of_the_mean_size": 5.1, "mean_absolute_difference_in_changes_between_members_as_percent_of_their_mean_size": 39.7}, "rev-vdW-DF2 against r²SCAN+rVV10": {"on_each_member's_sign": {"agree": 8, "disagree": 0}, "on_each_pair's_order": {"agree": 9, "disagree": 0, "too_close_to_tell": 19}, "mean_difference": -0.292, "mean_absolute_difference_as_percent_of_the_mean_size": 18.2, "mean_absolute_difference_in_changes_between_members_as_percent_of_their_mean_size": 57.1}, "RPBE against r²SCAN+rVV10": {"on_each_member's_sign": {"agree": 8, "disagree": 0}, "on_each_pair's_order": {"agree": 12, "disagree": 0, "too_close_to_tell": 16}, "mean_difference": -0.236, "mean_absolute_difference_as_percent_of_the_mean_size": 14.7, "mean_absolute_difference_in_changes_between_members_as_percent_of_their_mean_size": 46.8}}}, {"quantity": "the largest rise on the whole way from the reactants to the products, any desorption included, in eV", "methods_and_checks": ["Plane-wave PAW DFT on slabs in the DFT code, with no zero-point terms. A learned potential proposed the structures, r²SCAN+rVV10 converged them, and any other method is a single point on those. This sort of step missed our check against measurements. Against 6 measured barriers to the desorption of H₂ from Si, Ge and diamond, and of HCl and HBr from Ge, with zero-point terms added and the lowest of our mechanisms for each, r²SCAN+rVV10 was off by 0.33 eV on average (15% of their mean size), and too high in 4. On the same structures the error was 0.34 eV (15%) in HSE06-D3(BJ), 0.43 eV (19%) in rev-vdW-DF2, 0.49 eV (21%) in RPBE. Of 8 differences over 0.3 eV between those cases, r²SCAN+rVV10 had the right sign in 8, and was off by 0.63 eV (39%) on average. Most of the references rest on desorption peaks with an assumed prefactor, and are uncertain by about 15%. The largest misses, on diamond, are each for one mechanism. RPBE has no dispersion term, so can put a state that dispersion binds, as it does a large adsorbed molecule, far too high. The methods' agreement is therefore also counted without it."], "members": [{"member": "none", "r²SCAN+rVV10": 1.53, "HSE06-D3(BJ)": 1.61, "rev-vdW-DF2": 1.26, "RPBE": 1.3}, {"member": "with one As atom as the first atom's partner in its dimer", "r²SCAN+rVV10": 1.63, "HSE06-D3(BJ)": 1.7, "rev-vdW-DF2": 1.32, "RPBE": 1.38}, {"member": "with one B atom as the first atom's partner in its dimer", "r²SCAN+rVV10": 1.59, "HSE06-D3(BJ)": 1.69, "rev-vdW-DF2": 1.3, "RPBE": 1.36}, {"member": "with one C atom as the first atom's partner in its dimer", "note": "Its own record lists a doubt.", "r²SCAN+rVV10": 1.64, "HSE06-D3(BJ)": 1.75, "rev-vdW-DF2": 1.38, "RPBE": 1.44}, {"member": "with one Ga atom as the first atom's partner in its dimer", "note": "Its own record lists a doubt.", "r²SCAN+rVV10": 1.61, "HSE06-D3(BJ)": 1.69, "rev-vdW-DF2": 1.29, "RPBE": 1.35}, {"member": "with one P atom as the first atom's partner in its dimer", "r²SCAN+rVV10": 1.63, "HSE06-D3(BJ)": 1.71, "rev-vdW-DF2": 1.33, "RPBE": 1.39}, {"member": "with one Sb atom as the first atom's partner in its dimer", "r²SCAN+rVV10": 1.64, "HSE06-D3(BJ)": 1.7, "rev-vdW-DF2": 1.33, "RPBE": 1.39}, {"member": "with one Sn atom as the first atom's partner in its dimer", "r²SCAN+rVV10": 1.57, "HSE06-D3(BJ)": 1.65, "rev-vdW-DF2": 1.29, "RPBE": 1.34}], "agreement": {"margin": 0.03, "all methods but RPBE": {"on_each_member's_sign": {"agree": 8, "disagree": 0}, "on_each_pair's_order": {"agree": 9, "disagree": 0, "too_close_to_tell": 19}}, "all methods": {"on_each_member's_sign": {"agree": 8, "disagree": 0}, "on_each_pair's_order": {"agree": 9, "disagree": 0, "too_close_to_tell": 19}}, "HSE06-D3(BJ) against r²SCAN+rVV10": {"on_each_member's_sign": {"agree": 8, "disagree": 0}, "on_each_pair's_order": {"agree": 13, "disagree": 0, "too_close_to_tell": 15}, "mean_difference": 0.0825, "mean_absolute_difference_as_percent_of_the_mean_size": 5.1, "mean_absolute_difference_in_changes_between_members_as_percent_of_their_mean_size": 39.7}, "rev-vdW-DF2 against r²SCAN+rVV10": {"on_each_member's_sign": {"agree": 8, "disagree": 0}, "on_each_pair's_order": {"agree": 9, "disagree": 0, "too_close_to_tell": 19}, "mean_difference": -0.292, "mean_absolute_difference_as_percent_of_the_mean_size": 18.2, "mean_absolute_difference_in_changes_between_members_as_percent_of_their_mean_size": 57.1}, "RPBE against r²SCAN+rVV10": {"on_each_member's_sign": {"agree": 8, "disagree": 0}, "on_each_pair's_order": {"agree": 12, "disagree": 0, "too_close_to_tell": 16}, "mean_difference": -0.236, "mean_absolute_difference_as_percent_of_the_mean_size": 14.7, "mean_absolute_difference_in_changes_between_members_as_percent_of_their_mean_size": 46.8}}}, {"quantity": "the reaction energy, in eV", "methods_and_checks": ["Plane-wave PAW DFT on slabs in the DFT code, with no zero-point terms. A learned potential proposed the structures, r²SCAN+rVV10 converged them, and any other method is a single point on those. This sort of step missed our check against measurements. Against 6 measured barriers to the desorption of H₂ from Si, Ge and diamond, and of HCl and HBr from Ge, with zero-point terms added and the lowest of our mechanisms for each, r²SCAN+rVV10 was off by 0.33 eV on average (15% of their mean size), and too high in 4. On the same structures the error was 0.34 eV (15%) in HSE06-D3(BJ), 0.43 eV (19%) in rev-vdW-DF2, 0.49 eV (21%) in RPBE. Of 8 differences over 0.3 eV between those cases, r²SCAN+rVV10 had the right sign in 8, and was off by 0.63 eV (39%) on average. Most of the references rest on desorption peaks with an assumed prefactor, and are uncertain by about 15%. The largest misses, on diamond, are each for one mechanism. RPBE has no dispersion term, so can put a state that dispersion binds, as it does a large adsorbed molecule, far too high. The methods' agreement is therefore also counted without it."], "members": [{"member": "none", "r²SCAN+rVV10": 1.01, "HSE06-D3(BJ)": 0.96, "rev-vdW-DF2": 0.63, "RPBE": 0.47}, {"member": "with one As atom as the first atom's partner in its dimer", "r²SCAN+rVV10": 1.31, "HSE06-D3(BJ)": 1.3, "rev-vdW-DF2": 0.88, "RPBE": 0.76}, {"member": "with one B atom as the first atom's partner in its dimer", "r²SCAN+rVV10": 1.09, "HSE06-D3(BJ)": 1.08, "rev-vdW-DF2": 0.66, "RPBE": 0.56}, {"member": "with one C atom as the first atom's partner in its dimer", "note": "Its own record lists a doubt.", "r²SCAN+rVV10": 0.89, "HSE06-D3(BJ)": 0.81, "rev-vdW-DF2": 0.46, "RPBE": 0.33}, {"member": "with one Ga atom as the first atom's partner in its dimer", "note": "Its own record lists a doubt.", "r²SCAN+rVV10": 1.21, "HSE06-D3(BJ)": 1.2, "rev-vdW-DF2": 0.77, "RPBE": 0.66}, {"member": "with one P atom as the first atom's partner in its dimer", "note": "The program warned of one of its states in HSE06-D3(BJ).", "r²SCAN+rVV10": 1.39, "HSE06-D3(BJ)": 1.41, "rev-vdW-DF2": 0.94, "RPBE": 0.89}, {"member": "with one Sb atom as the first atom's partner in its dimer", "r²SCAN+rVV10": 1.31, "HSE06-D3(BJ)": 1.29, "rev-vdW-DF2": 0.88, "RPBE": 0.76}, {"member": "with one Sn atom as the first atom's partner in its dimer", "r²SCAN+rVV10": 1.06, "HSE06-D3(BJ)": 1.0, "rev-vdW-DF2": 0.66, "RPBE": 0.51}], "agreement": {"margin": 0.03, "all methods but RPBE": {"on_each_member's_sign": {"agree": 8, "disagree": 0}, "on_each_pair's_order": {"agree": 24, "disagree": 0, "too_close_to_tell": 4}}, "all methods": {"on_each_member's_sign": {"agree": 8, "disagree": 0}, "on_each_pair's_order": {"agree": 24, "disagree": 0, "too_close_to_tell": 4}}, "HSE06-D3(BJ) against r²SCAN+rVV10": {"on_each_member's_sign": {"agree": 8, "disagree": 0}, "on_each_pair's_order": {"agree": 26, "disagree": 0, "too_close_to_tell": 2}, "mean_difference": -0.0275, "mean_absolute_difference_as_percent_of_the_mean_size": 2.8, "mean_absolute_difference_in_changes_between_members_as_percent_of_their_mean_size": 18.4}, "rev-vdW-DF2 against r²SCAN+rVV10": {"on_each_member's_sign": {"agree": 8, "disagree": 0}, "on_each_pair's_order": {"agree": 24, "disagree": 0, "too_close_to_tell": 4}, "mean_difference": -0.424, "mean_absolute_difference_as_percent_of_the_mean_size": 36.6, "mean_absolute_difference_in_changes_between_members_as_percent_of_their_mean_size": 11.8}, "RPBE against r²SCAN+rVV10": {"on_each_member's_sign": {"agree": 8, "disagree": 0}, "on_each_pair's_order": {"agree": 26, "disagree": 0, "too_close_to_tell": 2}, "mean_difference": -0.541, "mean_absolute_difference_as_percent_of_the_mean_size": 46.7, "mean_absolute_difference_in_changes_between_members_as_percent_of_their_mean_size": 9.4}}}]}